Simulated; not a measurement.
{"formula": "Ru2Ge3", "space_group": "Pbcn", "property": "point defect", "of": {"defect": "In on Ge's site", "site": ["Ge", "8d", 0.1344, 0.3989, 0.4025]}, "method": {"name": "r²SCAN supercell at one k-point, searched from several starting structures in PBEsol, corrected for its size, and set against HSE06's band edges, with the energies of the states that are stable or nearly so from a larger supercell of 160 atoms", "program": "VASP 6.6.1, with our DFT code for the band edges and the permittivity, and pydefect 0.10.1 for the correction", "known_error": "Twenty-four acceptors' levels were 0.26 eV from measured ones on average, and mostly too deep; formation energies were 0.5 eV off for Schottky and Frenkel pairs, nearly all in halides, and a like calculation of neutral oxygen vacancies was 0.8 eV off; those tests had no larger supercell, with which 21 acceptors' error fell from 0.22 to 0.16 eV."}, "notes": ["This method can miss carriers that trap themselves on low-spin Co in its oxides, so it may miss one on Ru here, and a shallow level may in truth be deep.", "Only the nearest neighbours are listed, so longer bonds may be left out. An element's sites are numbered in the order in which the structure lists them.", "The remaining notes are on the crystal's structure and ground state.", "In an intermetallic compound, boride, carbide or silicide of a transition metal, the gap in r²SCAN can be too wide as well as too narrow."], "structure": {"cell": {"a": 11.462, "b": 9.248, "c": 5.726}, "sites": [["Ru", "4c", 0, 0.0434, 0.25], ["Ru", "4c", 0, 0.5741, 0.25], ["Ru", "8d", 0.2462, 0.1877, 0.2414], ["Ge", "8d", 0.074, 0.2158, 0.9591], ["Ge", "8d", 0.1344, 0.3989, 0.4025], ["Ge", "8d", 0.1749, 0.0666, 0.5878]], "relaxed_in": "r²SCAN", "starting_structure": "a calculated one from the Materials Project"}, "values": {"host_band_gap_eV": 0.87, "stable_charges": [0, -1], "transition_levels": [{"charges": "0/-1", "above_valence_band_eV": 0.0, "below_conduction_band_eV": 0.87, "kind": "shallow acceptor"}], "formation_energy_with_fermi_level_at_valence_band_top_eV": {"0": 0.81, "-1": 0.81}, "formation_energy_with_fermi_level_in_mid_gap_eV": 0.37, "growth_for_these_energies": {"favours_the_defect": "most", "chemical_potentials_from_elements_at_0_K_eV": {"In": -0.32, "Ge": -0.54}, "in_equilibrium_with": ["elemental Ru", "solid RuIn₃ from the Materials Project"]}}, "ground_state": {"method": "r²SCAN", "program": "our DFT code", "energy_above_hull_meV_per_atom": 0, "magnetic_order": "none"}, "notes_on_the_results": {"notes": ["Charges from +1 to −1 were calculated, in a supercell of 80 atoms whose images lie 10.9 Å apart. There, at one mean-value k-point, away from Γ, VASP relaxed 43 defect structures with PBEsol, and then, with r²SCAN, the best at each charge that the defect held. A relaxation stops, often at its first step in the second functional, once it is predicted to gain under 4 meV more in the first or 8 meV in the second, and that gain is counted. One that runs out of steps may have up to 50 meV left. The size correction (after Kumagai and Oba) uses a static permittivity of 57 to 106 by axis, from our DFT code's perturbation theory with r²SCAN. That functional gives this crystal a direct gap of only 0.53 eV, so the permittivity is a rough one, from a coarse k-mesh that avoids the points of high symmetry. Each of three sites of Ge had its own search through the charges. The numbers here are for the site Ge2, on which the defect costs least in r²SCAN, to within 0.05 eV, at a charge of −1.", "Aligned by the mean electrostatic potential, HSE06's valence-band top lies 0.12 eV below r²SCAN's, and its conduction-band bottom 0.21 eV above r²SCAN's, whose gap is 0.54 eV with the supercell's settings. Unless it is said below, a deep level stays put while those edges move, so its depth changes by that edge's shift.", "With r²SCAN, VASP also relaxed the states that are stable or nearly so in a larger supercell, of 160 atoms whose images lie 14.7 Å apart, and corrected them likewise. That changed their energies by −0.01 eV at −1. The results include those changes, while the structures and any other state's energy are the first cell's. Counting from the valence-band top, the first cell alone gave (0/−1) shallow, under 0.01 eV from the valence-band top by a hydrogen-like model.", "The level (0/−1) is shallow: no deeper state of its hole was found by a search that began in PBEsol, and a hydrogen-like model with a calculated band mass of 0.26 free-electron masses binds it by under 0.01 eV.", "At a charge of −1, it has 4 Ru at 2.54 to 2.68 Å and 4 Ge at 2.85 to 3.07 Å, where Ge had 4 Ru at 2.40 to 2.53 Å and 4 Ge at 2.85 to 3.13 Å.", "The levels on the other sites are only for information, and are from r²SCAN's energies in the first supercell, counted from HSE06's valence-band top. On Ge1 it costs 0.09 eV more in mid-gap, and has (0/−1) shallow, under 0.01 eV from the valence-band top by a hydrogen-like model. On Ge3 it costs 0.15 eV more in mid-gap, and has (0/−1) shallow, under 0.01 eV from the valence-band top by a hydrogen-like model.", "With the Fermi level less than 0.06 eV below the conduction-band bottom its energy is below zero, so it would form until it had pushed the Fermi level back."]}, "run_times": {"this_property": ["Our DFT code, r²SCAN single point (40 atoms, 16 k-points): 32 s on 4 vCPUs (AMD EPYC).", "Our DFT code, HSE06 single point with band energies (40 atoms, 16 k-points, bands at 4 k-points): 6.2 min on 32 vCPUs (AMD EPYC).", "Our DFT code, r²SCAN single point with band energies (40 atoms, 32 k-points, bands at 4 k-points): 18 s on 16 vCPUs (AMD EPYC).", "Our DFT code, r²SCAN DFPT permittivity and Born charges with their ground state (40 atoms, 16 k-points): 25 min on 16 vCPUs (AMD EPYC).", "Our DFT code, r²SCAN DFPT Γ-point phonons with their ground state (40 atoms, 16 k-points): 6.5 h on 16 vCPUs (AMD EPYC).", "pydefect, finite-size charge corrections, 42 runs: 2 to 4 s each on 4 vCPUs, summing to 1.7 min.", "Its runs, timed or not, include those on the perfect crystal, and any on an element, but not those behind its hull of competing phases."]}}